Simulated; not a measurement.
{"formula": "Cs2SiBrCl5", "space_group": "I4mm", "property": "relaxed structure and formation energy", "method": {"name": "r²SCAN+rVV10", "program": "dft"}, "notes": ["A learned potential took the relaxation's first steps, and DFT finished it. No distortion of lower symmetry was looked for, except any that an order of spins or orbitals brings, so the crystal may be unstable against one.", "The hull is built from a list of measured and predicted phases of these elements, in the same method. Most of those were relaxed by a learned potential and then loosely by DFT, which in a few left the potential's cell as it was.", "A label such as Cl1 counts that element's sites, in the structure's order.", "The formation energy is relative to bcc Cs, diamond Si, solid Br₂ and Cl₂ molecules.", "Our list of phases has no other structure of this formula, so none was compared.", "The gap of a halide in r²SCAN+rVV10 is typically 25 to 35% too narrow, by our tests."], "values": {"formation_energy_eV_per_atom": -1.804, "energy_above_hull_meV_per_atom": 15, "cohesive_energy_eV_per_atom": 3.41, "band_gap_eV": 3.16, "gap_is_direct": true, "least_direct_gap_eV": 3.16, "density_g_per_cm3": 3.47, "volume_Å3_per_atom": 29.3, "magnetic_order": "none", "dimensions_of_bonding": 3, "is_polar": true, "nearest_neighbours_Å": {"Si–Cl": 2.22, "Si–Br": 2.44, "Cs–Cl": 3.6}, "neighbours": {"Cs": "10 Cl (8 at 3.60 and 2 at 3.64 Å) and 2 Br at 3.63 Å [CsCl₁₀Br₂ cuboctahedron]", "Si": "5 Cl (1 at 2.22 and 4 at 2.23 Å) and 1 Br at 2.44 Å [SiCl₅Br octahedron]", "Br": "1 Si at 2.44 Å and 4 Cs at 3.63 Å", "Cl1": "1 Si at 2.22 Å and 4 Cs at 3.64 Å", "Cl2": "1 Si at 2.23 Å and 4 Cs at 3.60 Å"}, "lowest_mixture_of_other_formulas": [{"formula": "Cs2SiCl6", "space_group": "Fm-3m", "share_of_atoms": 0.5, "formation_energy_eV_per_atom": -1.889, "structure_is_by_analogy": true}, {"formula": "SiCl4", "space_group": "P2_1/c", "share_of_atoms": 0.278, "formation_energy_eV_per_atom": -1.5, "structure_is_from": "the Materials Project"}, {"formula": "CsBr", "space_group": "Pm-3m", "share_of_atoms": 0.222, "formation_energy_eV_per_atom": -2.06, "structure_is_from": "the Materials Project"}], "energy_above_that_mixture_meV_per_atom": 15}, "structure": {"cell": {"a": 7.257, "c": 10.016}, "sites": [["Cs", "4b", 0, 0.5, 0], ["Si", "2a", 0, 0, 0.2476], ["Br", "2a", 0, 0, 0.4914], ["Cl", "2a", 0, 0, 0.026], ["Cl", "8c", 0.2172, 0.2172, 0.2496]], "relaxed_in": "r²SCAN+rVV10", "before_relaxation": {"source": "a calculated one from the Alexandria database", "space_group": "I4mm", "cell": {"a": 7.536, "c": 10.481}, "sites": [["Cs", "4b", 0, 0.5, 0], ["Si", "2a", 0, 0, 0.2471], ["Br", "2a", 0, 0, 0.4826], ["Cl", "2a", 0, 0, 0.0342], ["Cl", "8c", 0.2103, 0.2103, 0.2494]]}}, "notes_on_the_results": {"notes": ["No moments survive from a start with parallel spins.", "The band gap is direct, at Γ."], "on_the_method": {"known_error": "On compounds with a large volume per atom in our tests, it missed measured formation enthalpies by 0.06 eV per atom and volumes by 1.7% on average. Its competing phases and elements may have used any of our builds. Put on one zero, their energies agreed within 0.13 meV per atom in nine of ten, but about one magnetic run in fifty ended in another state."}}, "run_times": {"relaxation_and_ground_state": ["The learned potential PET-MAD, first guess at the structure, which DFT may not use (9 atoms): 15 s on 4 vCPUs (AMD EPYC).", "r²SCAN+rVV10 single point, 2 runs (9 atoms): 10 s (45 k-points, spin-polarised) and 24 s (144 k-points) on 4 vCPUs (Intel Xeon).", "r²SCAN+rVV10 relaxation (9 atoms, 45 k-points, 6 steps): 18 s on 4 vCPUs (Intel Xeon).", "r²SCAN+rVV10 single point with band energies, 2 runs (9 atoms, 75 k-points): 6 s (bands at 10 k-points) and 9 s (bands at 37 k-points) on 4 vCPUs (Intel Xeon).", "Together these used 5.5 vCPU-minutes."]}}